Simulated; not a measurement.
{"formula": "Ir2Zn3Al8", "space_group": "Cmmm", "property": "Bader charges", "method": {"name": "r²SCAN, with Bader's analysis of the density", "program": "our DFT code", "known_error": "In our tests on over 100 crystals, our DFT code's and VASP's mean charges of an element differed by 0.01 e in the median, and by about 0.3 e at most, in perchlorates, where our DFT code's match a calculation with all the electrons."}, "notes": ["Sites are numbered by element in the order of the structure's list, and are given only where an element's atoms differ by 0.05 e or more.", "A Bader charge is not an oxidation state: in a salt it's usually smaller, and in an alloy it also counts how the atoms share the space.", "Our own script averages the atoms' charges, and gives any maximum of the density on a bond between two like atoms of a non-metal or metalloid to those atoms.", "Electrons between the atoms, as in an electride, count as an atom's unless the density has a maximum there.", "The values leave out spin–orbit coupling."], "structure": {"cell": {"a": 8.295, "b": 12.044, "c": 4.296}, "sites": [["Ir", "4i", 0, 0.221, 0], ["Zn", "2a", 0, 0, 0], ["Zn", "4h", 0.2922, 0, 0.5], ["Al", "4j", 0, 0.1187, 0.5], ["Al", "4j", 0, 0.3385, 0.5], ["Al", "8p", 0.2204, 0.3665, 0]], "relaxed_in": "r²SCAN", "starting_structure": "a calculated one from the Alexandria database"}, "values": {"mean_charges_e": {"Ir": -4.73, "Zn": -1.11, "Al": 1.6}, "charges_of_unlike_sites_e": {"Zn1": -0.17, "Zn2": -1.57, "Al1": 1.55, "Al2": 1.66, "Al3": 1.59}, "mean_basin_volumes_Å3": {"Ir": 38.7, "Zn": 21.4, "Al": 9.1}}, "ground_state": {"method": "r²SCAN", "program": "our DFT code", "energy_above_hull_meV_per_atom": 61, "magnetic_order": "none"}, "run_times": {"this_property": ["Our DFT code, r²SCAN single point with Bader charges (13 atoms, 384 k-points): 15 s on 16 vCPUs (Intel Xeon)."]}}